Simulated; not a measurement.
{"formula": "KSm(SO4)2", "space_group": "P-1", "property": "refractive index and optical absorption", "method": {"name": "r²SCAN by independent particles, moved to HSE06's gap, without excitons, local fields, phonons or spin–orbit coupling", "program": "our DFT code", "known_error": "We have no test with 4f electrons held in the core, and in our tests on 54 other crystals with direct gaps over 1.2 eV, it missed the refractive index measured below the gap by 3% on average."}, "notes": ["The 4f electrons of Sm are held in the core, so every transition from or to them is missing, and the real crystal can absorb light below these onsets.", "The onsets share the error of HSE06's gap. In our tests on 19 crystals other than halides to which it gave over 6 eV, HSE06 missed the measured gap, mostly an edge of absorption, by 0.65 eV on average, and was usually too narrow.", "Coordinates of k are in the reciprocal axes of the conventional cell.", "The remaining notes are on the crystal's structure and ground state.", "Sm is calculated as trivalent, with its 4f electrons held in the core, so their moment and levels are left out. Its PAW file is pslibrary's, regenerated with an added f projector that was set by agreement with VASP.", "Sm's empty 4f level may really lie below the conduction band, and narrow the gap.", "The gap in r²SCAN is usually too narrow, unless a real 4f level lies inside it."], "caution": "The crystal's structure or ground state is in some doubt; see the notes after the results.", "values": {"refractive_index_at_long_wavelengths": 1.64, "electronic_permittivity": 2.68, "refractive_index_at_589_nm": 1.65, "refractive_index_at_589_nm_by_polarisation": {"at 22° from b": 1.64, "at 43° from a": 1.65, "at 46° from c": 1.66}, "birefringence_at_long_wavelengths": 0.023, "birefringence_at_589_nm": 0.024, "abbe_number": 75, "onset_of_direct_absorption_at_1_per_μm_eV": 7.68, "onset_above_band_gap_eV": 0.18, "onset_of_direct_absorption_at_10_per_μm_eV": 7.81, "direct_absorption_at_589_nm_per_μm": 0, "efficiency_of_an_ideal_solar_cell_0.5_μm_thick_by_direct_absorption_percent": 0.0}, "structure": {"cell": {"a": 5.441, "b": 6.866, "c": 8.8, "alpha": 96.78, "beta": 92.04, "gamma": 89.61}, "sites": [["K", "2i", 0.2487, 0.339, 0.3018], ["Sm", "2i", 0.2098, 0.192, 0.7774], ["S", "2i", 0.2557, 0.8214, 0.434], ["S", "2i", 0.2663, 0.72, 0.9472], ["O", "2i", 0.0395, 0.6878, 0.4281], ["O", "2i", 0.1166, 0.6709, 0.074], ["O", "2i", 0.1939, 0.963, 0.3243], ["O", "2i", 0.1645, 0.8975, 0.889], ["O", "2i", 0.2614, 0.557, 0.8215], ["O", "2i", 0.302, 0.9172, 0.5901], ["O", "2i", 0.4757, 0.7043, 0.3851], ["O", "2i", 0.4755, 0.2437, 0.9972]], "relaxed_in": "r²SCAN", "starting_structure": "a guess, made by putting other elements into another crystal's structure, and relaxing or resizing it with learned potentials"}, "ground_state": {"method": "r²SCAN", "program": "our DFT code", "energy_above_hull_meV_per_atom": 6, "magnetic_order_without_4f_moments": "none"}, "notes_on_the_results": {"notes": ["Every transition is moved up by 1.25 eV, which makes the least direct gap 7.51 eV, as in HSE06. That is also its band gap, to within 0.02 eV.", "The transition across r²SCAN's least direct gap, at the zone-boundary point k = (0.5, 0, 0), is forbidden or nearly so: its Kane energy 2|p|²/m is under 0.01 eV. The first transition at that point whose mean Kane energy is 1 eV or more lies 1.50 eV higher.", "Some polarisation reaches 1 per μm at 7.59 eV, and at 7.72 eV all of them do, a spread of 0.13 eV. The first polarisation lies at 20° from b and the last at 21° from a, 82° apart.", "Up to 15 eV, the mean ε₂, smoothed by 0.1 eV, has peaks of 1.8 at 9.4 eV and 4.0 at 11.5 eV.", "The remaining notes are on the crystal's structure and ground state.", "The crystal lies 6 meV per atom above another structure of this formula, one from the Materials Project in space group P2_1/c."]}, "run_times": {"this_property": ["Our DFT code, HSE06 single point with band energies (24 atoms, 18 k-points, bands at 7 k-points): 4.2 min on 16 vCPUs (Intel Xeon).", "Our DFT code, r²SCAN single point with independent-particle optics (24 atoms, 60 k-points, 166 bands, k·p interpolation between the k-points): 32 s on 16 vCPUs (Intel Xeon).", "Our DFT code, r²SCAN single point with independent-particle optics (24 atoms, 60 k-points, 1 k-point for the optics, 59 empty bands): 20 s on 16 vCPUs (Intel Xeon).", "Together these used 81 vCPU-minutes."]}}